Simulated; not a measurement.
{"formula": "YCuSnS3", "space_group": "Ama2", "property": "refractive index and optical absorption", "method": {"name": "r²SCAN by independent particles, moved to HSE06's gap, without excitons, local fields, phonons or spin–orbit coupling", "program": "dft", "known_error": "In our tests on 54 crystals with direct gaps over 1.2 eV, it missed the refractive index measured below the gap by 3% on average, while Abbe numbers were about a quarter too high, and absorption near the edge was often only half the measured."}, "notes": ["The onsets share the error of HSE06's gap. In our tests on 80 compounds of Cu or Ag, HSE06 missed the measured gap by 0.35 eV on average, and was usually too narrow.", "Coordinates of k are in the reciprocal axes of the conventional cell.", "The remaining notes are on the crystal's structure and ground state.", "r²SCAN puts Cu's and Ag's filled d levels too high, so such a compound's gap is typically 0.6 to 1.1 eV too narrow, and can close."], "structure": {"cell": {"a": 10.291, "b": 12.866, "c": 4.001}, "sites": [["Y", "4a", 0, 0, 0], ["Cu", "4b", 0.25, 0.0261, 0.4711], ["Sn", "4b", 0.25, 0.2435, 0.8345], ["S", "4b", 0.25, 0.4235, 0.4895], ["S", "8c", 0.0695, 0.1345, 0.5022]], "relaxed_in": "r²SCAN", "starting_structure": "a calculated one from the Alexandria database"}, "values": {"refractive_index_at_long_wavelengths": 2.79, "electronic_permittivity": 7.77, "refractive_index_at_589_nm": 3.07, "refractive_index_at_589_nm_by_polarisation": {"along a": 3.03, "along b": 3.12, "along c": 3.06}, "birefringence_at_long_wavelengths": 0.061, "birefringence_at_589_nm": 0.087, "abbe_number": null, "onset_of_direct_absorption_at_1_per_μm_eV": 2.62, "onset_above_band_gap_eV": 0.52, "onset_of_direct_absorption_at_10_per_μm_eV": 3.14, "direct_absorption_at_589_nm_per_μm": 0, "efficiency_of_an_ideal_solar_cell_0.5_μm_thick_by_direct_absorption_percent": 8.9}, "ground_state": {"method": "r²SCAN", "program": "dft", "energy_above_hull_meV_per_atom": 28, "magnetic_order": "none"}, "notes_on_the_results": {"notes": ["Every transition is moved up by 0.53 eV, which makes the least direct gap 2.31 eV, as in HSE06. The band gap in HSE06 is 2.09 eV, and without phonons nothing is absorbed between the two.", "The transition across r²SCAN's least direct gap, at the zone-boundary point k = (0, 1, 0), is weak: its Kane energy 2|p|²/m is 0.01 eV, as a mean over polarisations (0.00 along a, 0.00 along b and 0.04 along c). The first transition at that point whose mean Kane energy is 1 eV or more lies 1.00 eV higher.", "Direct absorption that is under 1 per μm, but can still matter in a thick piece, begins at the least direct gap of 2.31 eV.", "Some polarisation reaches 1 per μm at 2.57 eV, and at 2.65 eV all of them do, a spread of 0.08 eV. By axis, it is first reached at 2.65 eV along a, 2.64 eV along b and 2.57 eV along c.", "Up to 9 eV, the mean ε₂, smoothed by 0.1 eV, has a peak of 14 at 4.0 eV.", "The mean index rises by 0.3008 from 656 to 486 nm, for an Abbe number of 6.9, which doesn't count, since the crystal absorbs at or near those wavelengths.", "Sunlight (AM1.5G) offers 12.6 mA/cm² above the band gap of 2.09 eV, of which a film 500 nm thick on a mirror, with no reflection at its front, absorbs 5.5 by direct transitions. With only the radiative loss of a perfect absorber with that gap, a film's efficiency would be 8.9%."]}, "run_times": {"this_property": ["HSE06 single point with band energies (12 atoms, 48 k-points, bands at 1 k-point): 21 s on 16 vCPUs (AMD EPYC).", "r²SCAN single point with independent-particle optics (12 atoms, 80 k-points, 40-point k-mesh for the optics, 122 bands, k·p interpolation between the k-points): 64 s on 4 vCPUs (AMD EPYC).", "r²SCAN single point with independent-particle optics (12 atoms, 80 k-points, 1 k-point for the optics, 31 empty bands): 30 s on 4 vCPUs (AMD EPYC).", "Together these used 12 vCPU-minutes."]}}